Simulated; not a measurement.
{"formula": "Mg2CuAu8", "space_group": "Immm", "property": "orbital make-up of the electronic states", "method": {"name": "r²SCAN, with Löwdin's projections of the states", "program": "our DFT code", "known_error": "In our tests on 61 crystals, our DFT code and VASP agreed within 0.05 eV on a centre and 1 point on a share nine times in ten, but another choice of orbitals often changes a share by 10 to 60% of itself, and typically moves a centre by 0.1 eV, or by 0.3 for an early metal's d and 0.7 for a metal's p."}, "notes": ["Our DFT code projects the states on free atoms' orbitals, made orthogonal by Löwdin's method, and our own script averages over energy, so counts and shares are approximate.", "A shell's centre is the mean energy of the middle 80% of its filled states, over all its element's atoms, and its marks are the means around their 10% and 90% points. Its count includes its share of the bonds, so a formally empty shell has one too.", "Energies are from the Fermi level, and states are counted down to −12 eV. A shell may have gaps between its marks, so its centre is a mean and needn't be a level. Weight in a distant band can pull a mark far out, and the centre too.", "Densities of states are of both spins, and are converged to about 5%, except beside narrow peaks and in dips. Those at the Fermi level are averaged over about 0.1 eV, so beside a steep edge they take in its tail.", "These states are calculated without spin–orbit coupling, which would split Au 5d."], "caution": "Some of these results are doubtful; see the notes after them.", "structure": {"cell": {"a": 4.535, "b": 6.223, "c": 13.541}, "sites": [["Mg", "4i", 0, 0, 0.3081], ["Cu", "2a", 0, 0, 0], ["Au", "4h", 0, 0.2375, 0.5], ["Au", "4j", 0.5, 0, 0.1781], ["Au", "8l", 0, 0.2755, 0.1362]], "relaxed_in": "r²SCAN", "starting_structure": "a calculated one from the Alexandria database"}, "values": {"filled_shells": {"Cu 3d": {"electrons_per_atom": 9.8, "centre_eV": -2.44, "lower_mark_eV": -4.6, "upper_mark_eV": -1.7}, "Au 5d": {"electrons_per_atom": 9.8, "centre_eV": -4.48, "lower_mark_eV": -6.2, "upper_mark_eV": -2.6}}, "states_at_the_fermi_level_per_eV_per_atom": 0.28, "mean_states_per_eV_per_atom_in_ranges_from_the_fermi_level": {"−1.5 to 0 eV": 0.31, "−0.3 to 0 eV": 0.29, "0 to 0.3 eV": 0.25, "0 to 1.5 eV": 0.25}, "shares_at_the_fermi_level_percent": {"Au 5d": 16, "Cu 3d": 4, "the rest": 79}, "states_at_the_fermi_level_per_eV_per_atom_of_its_element": {"Cu 3d": 0.13, "Au 5d": 0.063}}, "ground_state": {"method": "r²SCAN", "program": "our DFT code", "energy_above_hull_meV_per_atom": 51, "magnetic_order": "none"}, "notes_on_the_results": {"notes": ["Within 1.5 eV of the Fermi level the density of states, per eV and atom and averaged over about 0.1 eV, is highest (0.43) at the lower end of that range. Within 1.5 eV of the Fermi level it is lowest (0.23) at the upper end of that range.", "The rest of the states lies in shells that aren't named, such as most elements' outer s, or in no orbital, as between the atoms. At the Fermi level it is so large that the named shells are a poor description. Most metals' empty p shells aren't projected on, so their neighbours' counts and shares take in part of that weight."]}, "run_times": {"this_property": ["Our DFT code, r²SCAN single point with density of states (11 atoms, 8×8×8 k-mesh, 15×15×15 k-mesh for the density of states): 40 s on 16 vCPUs (AMD EPYC)."]}}